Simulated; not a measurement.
{"formula": "NiSnAs", "space_group": "Pmn2_1", "property": "electric field gradients and quadrupole couplings", "method": {"name": "r²SCAN", "program": "our DFT code", "known_error": "In our tests on 74 crystals, 83 quadrupole couplings of various elements lay typically 10% from the measured ones, and within 25% four times in five, though small ones can be far off."}, "notes": ["The gradients are for atoms at rest. Vzz is the tensor's principal value of largest size. A coupling is the size of eQVzz/h, for the isotope's tabulated quadrupole moment Q (Stone, IAEA, INDC(NDS)-0833, 2021).", "Spin–orbit coupling is left out, which can move the gradients at and beside Sn. In our tests it moved some heavy elements' by next to nothing, and Bi's in Bi₂Se₃ by over half.", "The gradient at Ni is less sure than the known error says. In our repeats of gradients over 0.3 × 10²¹ V/m² that passed our other checks, our DFT code's and VASP's sizes differed by over a quarter at 17 of 48 sites of Ni and 12 of 44 of Ir, against 4% of all others."], "caution": "Some of these results are doubtful; see the notes after them.", "values": {"sites": {"Ni": {"Vzz_1e21_V_per_m2": -2.89, "asymmetry": 0.51, "isotope": "61Ni", "quadrupole_coupling_size_MHz": 11.3, "highest_NQR_line_MHz": 5.89}, "Sn": {"Vzz_1e21_V_per_m2": -11.6, "asymmetry": 0.05}, "As": {"Vzz_1e21_V_per_m2": -9.72, "asymmetry": 0.1, "Vzz_axis": "towards a neighbouring Ni", "isotope": "75As", "quadrupole_coupling_size_MHz": 73.1, "highest_NQR_line_MHz": 36.6}}}, "structure": {"cell": {"a": 3.432, "b": 5.108, "c": 6.255}, "sites": [["Ni", "2a", 0, 0.2108, 0], ["Sn", "2a", 0, 0.4461, 0.3629], ["As", "2a", 0, 0.046, 0.6472]], "relaxed_in": "r²SCAN", "starting_structure": "a calculated one, made by putting other elements into a structure from the Materials Project or the Crystallography Open Database and relaxing it with the learned potential PET-OMat"}, "ground_state": {"method": "r²SCAN", "program": "our DFT code", "energy_above_hull_meV_per_atom": 30, "magnetic_order": "none"}, "notes_on_the_results": {"notes": ["Among the atoms of As, Vzz lies along 2 different directions.", "By Löwdin's projections, As's p orbital along the axis of Vzz holds 1.29 electrons, and the two across it 1.15 each on average. These counts move charge from anions to cations, so they compare only between sites with like neighbours, and to about 0.03 electron. In our tests an imbalance of under 0.2 electron followed the gradient poorly.", "At Ni and Sn, a coarser mesh of k-points may change the gradient by up to a quarter, or by 0.04 × 10²¹ V/m² where it is small.", "The remaining notes are on the crystal's structure and ground state.", "The crystal lies 30 meV per atom above another structure of this formula, one from Alexandria in space group P2_1/c."]}, "run_times": {"this_property": ["Our DFT code, r²SCAN single point with electric field gradients (6 atoms, 3,600 k-points): 25 s on 16 vCPUs (AMD EPYC).", "Our DFT code, r²SCAN single point with electric field gradients (6 atoms, 1,638 k-points): 53 s on 4 vCPUs (AMD EPYC).", "Our DFT code, r²SCAN single point (6 atoms, 792 k-points): 76 s on 4 vCPUs (Intel Xeon).", "Together these used 15 vCPU-minutes."]}}